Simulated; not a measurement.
{"formula": "Zr2At3Br3", "space_group": "P-62m", "property": "spin–orbit splittings at the band edges", "method": {"name": "r²SCAN with spin–orbit coupling", "program": "dft", "known_error": "In our tests on 11 semiconductors with no atom heavier than tellurium, r²SCAN's split-off energies were typically 5% under the measured ones (in Carrier and Wei, arXiv:cond-mat/0403409), while its gaps are usually too narrow, and its spin splittings have had only one test against measurement (Sakano et al., arXiv:1205.3005)."}, "notes": ["The bands, and so the gap, were made self-consistent with spin–orbit coupling, with no atom moved.", "Coordinates of k are in the reciprocal axes of the conventional cell.", "The remaining notes are on the crystal's structure and ground state.", "Nearly all the compounds of At from which the hull is built are copies of like elements' compounds, so a missing competing phase is likelier than usual.", "Spin–orbit coupling, left out unless a result names it, is strong in At. In our r²SCAN tests it raised four astatides' formation energies by 0.2 eV per At atom, lowered KAtF₄'s by as much, and narrowed the astatides' gaps by up to 0.9 eV."], "caution": "Some of these results are doubtful; see the notes after them.", "structure": {"cell": {"a": 7.294, "c": 6.465}, "sites": [["Zr", "2e", 0, 0, 0.2683], ["At", "3f", 0.339, 0, 0], ["Br", "3g", 0.6939, 0, 0.5]], "relaxed_in": "r²SCAN+rVV10", "starting_structure": "a guess, made by putting other elements into another crystal's structure, with its cell estimated from like compounds, by learned potentials and a fit to DFT's volumes"}, "values": {"r²SCAN_gap_without_the_coupling_eV": 0.26, "r²SCAN_gap_with_the_coupling_eV": 0.23, "valence_top_at": "H", "conduction_bottom_at": "near k = (0.49, 0, 0)", "valence_spin_splitting_meV": 0, "conduction_spin_splitting_meV": 1, "conduction_spin_splitting_coefficient_α_eV_Å": 0.07}, "ground_state": {"method": "r²SCAN+rVV10", "program": "dft", "energy_above_hull_meV_per_atom": 15, "magnetic_order": "none"}, "notes_on_the_results": {"notes": ["r²SCAN's gap with the coupling, 0.23 eV, is well under HSE06's with spin–orbit coupling, 0.75, which can make the spin splittings many times too large.", "Without the coupling, neither edge is a threefold level that lies clear of the other bands, so no split-off energy is given.", "Spins at the valence edge: the band's two branches lie within 1 meV of each other. The edge is a valley away from the k-points at which time reversal makes them meet, so it has no linear coefficient. Of such points the band comes nearest to the edge at L, 14 meV lower, near which its branches part by 2αk, with α of 0.24 eV Å along [0 0 1] and next to nothing across it.", "Spins at the conduction edge: the band's two branches lie within 1 meV of each other. Near M they part by 2αk, with a linear coefficient α of 0.07 eV Å along [2 1 0] and next to nothing across it. The spins keep mostly to one axis, along [0 0 1]. Their component along it makes up 99% of their squared length, with each direction of k weighted by its splitting squared. Rashba's pattern makes up 60% of the spins' squared length, with the same weights.", "The remaining notes are on the crystal's structure and ground state.", "In r²SCAN+rVV10, a gap as narrow as this crystal's is often half the real one, or less."]}, "run_times": {"this_property": ["r²SCAN single point, 2 runs (8 atoms): 25 s (4×4×4 k-mesh) and 30 s (150 k-points) on 4 vCPUs (Intel Xeon).", "r²SCAN single point with band energies, 3 runs (8 atoms, 5×5×5 k-mesh): from 50 s (bands at 36 k-points) to 78 s (bands at 70 k-points) on 4 vCPUs (Intel Xeon), summing to 3.0 min.", "r²SCAN+SOC single point with band energies (8 atoms, 80 k-points, with a search for the band edges over many further k-points): 3.8 min on 16 vCPUs (Intel Xeon).", "Together these used 76 vCPU-minutes."]}}